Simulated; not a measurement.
{"formula": "Zn2OSe", "space_group": "I-42d", "property": "lattice thermal conductivity", "of": {"temperature_K": 600}, "method": {"name": "the phonons' Boltzmann equation with three-phonon, four-phonon and isotope scattering, and wave-like tunnelling between branches, on forces from r²SCAN", "program": "The DFT code, phono3py 4.13 and FourPhonon 1.3, with our own scripts for the force constants", "known_error": "In our tests near 300 K, some in PBEsol, crystals that were too anharmonic for this method or had imaginary modes came out at 0.3 to 4 times the measured value."}, "notes": ["The crystal is taken as perfectly ordered, and any mixing of its elements on one kind of site, as in a solid solution, would usually lower the conductivity, and greatly if their masses differ widely.", "Wavevectors q are in the reciprocal axes of the conventional cell.", "The remaining notes are on the crystal's structure and ground state.", "The gap of an oxide of Zn, Cd, In or tetravalent Sn in r²SCAN is often half the real one."], "caution": "Some of these results are doubtful; see the notes after them.", "structure": {"cell": {"a": 5.092, "c": 10.129}, "sites": [["Zn", "8d", 0.176, 0.25, 0.125], ["O", "4a", 0, 0, 0], ["Se", "4b", 0, 0, 0.5]], "relaxed_in": "r²SCAN", "starting_structure": "a calculated one from the Alexandria database"}, "values": {"conductivity_W_per_m_K": null}, "ground_state": {"method": "r²SCAN", "program": "dft", "energy_above_hull_meV_per_atom": 102, "magnetic_order": "none"}, "notes_on_the_results": {"notes": ["The conductivity isn't settled, since in displacements as large as thermal motion's at 600 K the cubic forces are 30.9% of the harmonic ones, and we trust force constants of the lattice at rest only up to 30%. Its phonons' widths are on average 2.7% of their frequencies. The fitted force constants give no imaginary phonon.", "The solution itself came to 5.07 W/(m K), as a mean over directions. That and the figures below may be far off, and count as no values. In our tests, crystals that were too anharmonic mostly came out at 0.4 to 0.9 times their measured conductivities, but CuI at 4 times. The force constants were fitted to the forces in 140 randomly displaced supercells, with Born charges found by perturbation theory with r²SCAN.", "By direction, the solution came to 4.85 W/(m K) in the plane of a and b, and 5.50 along c.", "The heat capacity is 2.44 MJ/(m³ K). In displacements as large as classical thermal motion's, the cubic forces are 31% of the harmonic ones. The strongest bonds set that figure, which says little of a loosely held atom. Over all the modes, most of which carry little heat, the phonons' widths are on average 2.7% of their frequencies, and would be 1.6% without four-phonon scattering. Four-phonon collisions make 18% of the scattering of those that carry the heat.", "Half of the heat is carried by phonons below 49 cm⁻¹, and nine tenths below 122, in a spectrum that reaches 495 and whose widest gap runs from 254 to 404. Half is carried by free paths of over 40 nm, in modes that hold 0.97% of the heat capacity. Half is carried by phonons that are faster than 2.4 km/s, and half by those that live longer than 16 ps. These medians follow whichever modes still carry the heat, so more scattering can raise them.", "By frequency, in steps of 20 cm⁻¹ from zero, the shares of the heat are 9, 23, 32, 18, 5, 2, 2 and 3%, with 5% above 160. By branch, counted from the lowest at each wavevector, the first 6 carry 29, 26, 27, 2, 2 and 2%, and the other 18 together 11%.", "These are the 8 modes with the largest shares of the heat on this mesh of 1,210 wavevectors, each with its number of equivalent wavevectors, its frequency, speed and lifetime, and their joint share: branch 3 at q = (1/11, 0, 0), ×4, 27 cm⁻¹, 4.5 km/s, 68 ps, 5.3%; branch 3 at q = (1/11, 0, 1/5), ×8, 46 cm⁻¹, 4.9 km/s, 30 ps, 5.0%; branch 3 at q = (0, 0, 1/5), ×2, 31 cm⁻¹, 4.7 km/s, 60 ps, 2.9%; branch 2 at q = (1/11, 0, 0), ×4, 18 cm⁻¹, 3.0 km/s, 77 ps, 2.6%; branch 3 at q = (1/11, 1/11, 1/5), ×8, 58 cm⁻¹, 4.9 km/s, 17 ps, 2.5%; branch 1 at q = (1/11, 0, 0), ×4, 14 cm⁻¹, 2.4 km/s, 97 ps, 2.1%; branch 3 at q = (1/11, 1/11, 0), ×4, 40 cm⁻¹, 4.7 km/s, 29 ps, 2.1%; branch 1 at q = (1/11, 0, 1/5), ×8, 16 cm⁻¹, 1.9 km/s, 65 ps, 1.6%. The modes nearest Γ also stand for the longer waves that the mesh misses, so their shares, and those of the lowest frequencies, depend on the mesh. The four-phonon rates are sampled at random, so the lifetime and share of a mode that is scattered mostly that way can be far off.", "It would be 23% higher without four-phonon scattering, 2% higher with one isotope of each element, and 1% lower by relaxation times, which treat every collision as resisting the flow. Tunnelling between modes gives 4% of it, or 0.22 W/(m K), which is left out of the shares of the heat above. Our own correction for the longest sound waves, which phono3py's mesh samples poorly, gives 12% of the conductivity. In grains of 100 nm, whose walls scatter every phonon, it is 3.34 W/(m K), or 66% as much. Of the heat in those grains, tunnelling aside, half is carried below 58 cm⁻¹ and nine tenths below 149, and the lowest three branches carry 74%. With the bulk crystal's tunnelling, the conductivity within such a grain is 3.25 W/(m K) along a, 3.25 along b and 3.51 along c. Tunnelling isn't calculated again for the mean values without four-phonon scattering, with one isotope of each element and in grains, but is held at 0.22 W/(m K).", "By the fitted force constants, the lowest optical mode at Γ is 86 cm⁻¹, with 72% of its kinetic energy on Zn and 27% on Se; and the lowest mode of the waves that double the cell, at q = (1/2, 1/2, 0), is 61 cm⁻¹, with 56% of its kinetic energy on Zn and 43% on Se.", "A separate calculation of its harmonic spectrum, by frozen waves, found no imaginary mode at its own wavevectors."]}, "run_times": {"this_property": ["Drawing of randomly displaced supercells: 2 s on 4 vCPUs (AMD EPYC).", "r²SCAN single point, 64 runs: from 10 s (40 atoms, 12 k-points) to 23 s (40 atoms, 24 k-points) on 16 vCPUs (AMD EPYC), summing to 15 min.", "r²SCAN single point, 80 runs: from 18 s (24 atoms, 18 k-points) to 32 s (32 atoms, 12 k-points) on 4 vCPUs (AMD EPYC), summing to 34 min.", "r²SCAN DFPT permittivity and Born charges with their ground state (8 atoms, 200 k-points, 10×10×10 k-mesh for the density and further k-points of its own for the field's response): 41 s on 16 vCPUs (AMD EPYC).", "phono3py and FourPhonon, phonon Boltzmann transport with three-phonon scattering and randomly sampled four-phonon processes, after a fit of force constants to given forces (8 atoms, 1,210 three-phonon q-points): 3.0 min on 16 vCPUs (Intel Xeon).", "Together these used 7.3 vCPU-hours."]}}